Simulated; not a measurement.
{"formula": "RbHgNpTe3", "space_group": "Cmcm", "property": "magnetic ground state among collinear orders", "method": {"name": "r²SCAN+rVV10", "program": "dft", "known_error": "On compounds of Ce, Yb and the actinides in our tests, it told rightly whether a magnet has a net moment or is an antiferromagnet in 29 of 41, and gave moments to 30 of 43 that have no magnetic order."}, "notes": ["The moments are spins alone, and a site's is that within a sphere whose radius is about 0.4 of its atom's shortest bond.", "The values with spin–orbit coupling rest on a further run, with no atom moved and the spins started along c. All the others leave it out. A small change in an actinide's spin doesn't show that the coupling matters little.", "A partly filled 5f shell has several states in r²SCAN, and a calculation can end in one that is up to 0.1 eV per atom above the lowest, with another gap and another ranking of the magnetic orders.", "The moments on neptunium are the spins alone, without the orbital moment, which opposes the spin and is usually as large or larger. The real moments on neptunium, and their order, may be quite different, or they may vanish.", "The ground state's two gaps alone don't show whether spin–orbit coupling has inverted the bands.", "With moments on an open 5f shell, the gap in r²SCAN+rVV10 was typically one to two thirds of HSE06's in our tests, both without spin–orbit coupling, which may narrow them.", "With spin–orbit coupling a gap in r²SCAN+rVV10 is usually too narrow, unless the bands are inverted, so it needn't be nearer the real one than the gap without."], "caution": "Some of these results are doubtful; see the notes after them.", "structure": {"cell": {"a": 4.56, "b": 15.909, "c": 11.896}, "sites": [["Rb", "4c", 0, 0.2473, 0.25], ["Hg", "4c", 0, 0.5418, 0.25], ["Np", "4a", 0, 0, 0], ["Te", "4c", 0, 0.9274, 0.25], ["Te", "8f", 0, 0.3659, 0.5504]], "relaxed_in": "r²SCAN+rVV10", "starting_structure": "a calculated one from the Open Quantum Materials Database"}, "values": {"magnetic_order": "ferromagnetic", "kind_of_order_is_decided_in_this_method": false, "net_moment_μB_per_formula_unit": 4.0, "magnetisation_T": 0.22, "site_moments_μB": {"Np": 3.86}, "with_spin_orbit": {"sizes_of_spin_moments_μB": {"Np": 3.73}, "net_spin_moment_μB_per_formula_unit": 3.88}, "without_it_on_the_same_k_points": {"sizes_of_spin_moments_μB": {"Np": 3.86}, "net_spin_moment_μB_per_formula_unit": 4.0}, "list_of_orders": [{"order": "spins opposed in none of the Np–Np pairs at 4.56 Å, none at 5.95 Å and all at 8.27 Å", "energy_meV_per_magnetic_atom": -0.2}, {"order": "parallel spins", "energy_meV_per_magnetic_atom": 0}, {"order": "spins opposed in none of the Np–Np pairs at 4.56 Å, half at 5.95 Å and none at 8.27 Å", "energy_meV_per_magnetic_atom": 1.0}, {"order": "spins opposed in none of the Np–Np pairs at 4.56 Å, half at 5.95 Å and all at 8.27 Å", "energy_meV_per_magnetic_atom": 1.5}, {"order": "spins opposed in all of the Np–Np pairs at 4.56 Å, none at 5.95 Å and half at 8.27 Å", "energy_meV_per_magnetic_atom": 2.7}]}, "ground_state": {"method": "r²SCAN+rVV10", "program": "dft", "energy_above_hull_meV_per_atom": 0}, "notes_on_the_results": {"notes": ["By their coarse meshes of k-points, the list's energies can be several meV off.", "The crystal's relaxation began in space group P2_1/m with 12 atoms in the primitive cell, and ended within 0.03 Å of the higher symmetry of space group Cmcm.", "The magnetic order is undecided, since the lowest states are too close to rank with confidence. One of them has opposed spins and no net moment, and the values are for another.", "This is the lowest state found from nine collinear starts. The list's distances and energies, per Np, are from rougher runs with fewer k-points, on the structure relaxed from parallel spins. With the two compared states relaxed and with the full k-points, the best other state lies 0.1 meV per Np higher. The gap depends on the order: in r²SCAN+rVV10 and on the same k-points, another state, with opposed spins and no net moment, has a gap that is 0.07 eV wider. In the rougher runs, an opposed order at +2.7 meV per Np has a gap in r²SCAN+rVV10 that is 0.22 eV wider than parallel spins'. The list leaves out further states, from +3.4 up."]}}